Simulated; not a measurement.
{"formula": "Co7Rh3", "space_group": "C2/m", "property": "relaxed structure and formation energy", "method": {"name": "r²SCAN", "program": "dft", "known_error": "On magnetic metals in our tests, it missed measured formation enthalpies by 0.08 eV per atom and volumes by 2% on average. Its competing phases and elements may have used any of our builds. Put on one zero, their energies agreed within 0.13 meV per atom in nine of ten, but about one magnetic run in fifty ended in another state."}, "notes": ["A learned potential took the relaxation's first steps, and DFT finished it. No distortion of lower symmetry was looked for, except any that an order of spins or orbitals brings, so the crystal may be unstable against one.", "The hull is built from a list of measured and predicted phases of these elements, in the same method. Most of those were relaxed by a learned potential and then loosely by DFT, which in a few left the potential's cell as it was.", "In our tests the cohesive energies of 22 transition metals missed by 0.4 eV per atom on average, and a compound carries its elements' errors in proportion.", "The states at the Fermi level are averaged over about 0.1 eV.", "A label such as Co1 counts that element's sites, in the structure's order.", "The formation energy is relative to ferromagnetic fcc Co (lower in r²SCAN than its usual form) and fcc Rh.", "Our list of phases has no other structure of this formula, so none was compared.", "r²SCAN puts the magnetic metals Cr, Fe and Co too low in energy beside many of their compounds, so one that has been made can seem unstable, most of all where that element is among its competing phases. In our tests, the formation energies of CoSb, Co₂P, Zr₂Co, HfCo₂, FeGe, FeSi and Cr₃Si lay about 0.1 to 0.2 eV per atom above measured ones, but those of Pt's alloys with Cr or Fe (CrPt₃, FePt, FePt₃ and Fe₃Pt) lay about as far below.", "The calculation leaves out spin–orbit coupling, which is strong on Rh, and can change or remove the moments, and with them the order and any gap.", "r²SCAN can give a metal moments that are too large, or that the real one lacks, and can choose the wrong order."], "values": {"formation_energy_eV_per_atom": 0.009, "energy_above_hull_meV_per_atom": 28, "cohesive_energy_eV_per_atom": 4.93, "band_gap_eV": 0.0, "states_at_fermi_level_per_eV_per_atom": 0.78, "unenhanced_sommerfeld_coefficient_mJ_per_K2_per_mol_of_atoms": 1.83, "density_g_per_cm3": 9.93, "volume_Å3_per_atom": 12.06, "magnetic_order": "ferromagnetic", "kind_of_order_is_decided_in_this_method": true, "net_moment_μB_per_formula_unit": 16.78, "dimensions_of_bonding": 3, "is_polar": false, "nearest_neighbours_Å": {"Co–Rh": 2.52, "Co–Co": 2.53}, "neighbours": {"Co1": "4 Rh (2 at 2.53 and 2 at 2.57 Å) and 8 Co at 2.57 Å [cuboctahedron]", "Co2": "5 Rh (1 at 2.52, 3 at 2.57 and 1 at 2.62 Å) and 7 Co (2 at 2.56, 3 at 2.58 and 2 at 2.61 Å) [cuboctahedron]", "Co3": "8 Co at 2.53 to 2.58 Å and 4 Rh (2 at 2.56 and 2 at 2.57 Å) [cuboctahedron]", "Co4": "7 Co at 2.53 to 2.61 Å and 5 Rh (4 at 2.57 and 1 at 2.63 Å) [cuboctahedron]", "Rh1": "12 Co at 2.57 Å [cuboctahedron]", "Rh2": "10 Co at 2.52 to 2.63 Å and 2 Rh at 2.67 Å [cuboctahedron]"}, "lowest_mixture_of_other_formulas": [{"formula": "Co7Rh6", "space_group": "R-3m", "share_of_atoms": 0.65, "formation_energy_eV_per_atom": -0.029, "structure_is_from": "our own calculations"}, {"formula": "Co", "share_of_atoms": 0.35}], "energy_above_that_mixture_meV_per_atom": 28}, "structure": {"cell": {"a": 13.132, "b": 3.654, "c": 5.144, "beta": 102.19}, "sites": [["Co", "2a", 0, 0, 0], ["Co", "4i", 0.2002, 0, 0.5983], ["Co", "4i", 0.4011, 0, 0.6979], ["Co", "4i", 0.4015, 0, 0.1975], ["Rh", "2c", 0, 0, 0.5], ["Rh", "4i", 0.197, 0, 0.1067]], "relaxed_in": "r²SCAN", "before_relaxation": {"source": "a calculated one from the Alexandria database", "space_group": "C2/m", "cell": {"a": 13.147, "b": 3.658, "c": 5.167, "beta": 101.54}, "sites": [["Co", "2a", 0, 0, 0], ["Co", "4i", 0.2002, 0, 0.5965], ["Co", "4i", 0.4005, 0, 0.6969], ["Co", "4i", 0.4029, 0, 0.1982], ["Rh", "2c", 0, 0, 0.5], ["Rh", "4i", 0.1969, 0, 0.105]]}}, "run_times": {"relaxation_and_ground_state": ["The learned potential PET-OMat, first guess at the structure, which DFT may not use (10 atoms): 9 s on 4 vCPUs (AMD EPYC).", "r²SCAN single point, 2 runs (spin-polarised): 3 s (10 atoms, 80 k-points) and 4 s (20 atoms, 378 k-points) on one H100 GPU.", "r²SCAN single point, 21 runs (light settings): from 5 s (10 atoms, 280 k-points) to 3.5 min (20 atoms, 144 k-points, spin-polarised) on 4 vCPUs, summing to 27 min.", "r²SCAN single point, 8 runs (spin-polarised): from 10 s (10 atoms, 288 k-points, light settings) to 76 s (20 atoms, 144 k-points, light settings) on 16 vCPUs, summing to 5.1 min.", "r²SCAN relaxation, 2 runs (spin-polarised, 6 steps): 4 s (10 atoms, 360 k-points) and 5 s (20 atoms, 168 k-points) on one H100 GPU.", "r²SCAN relaxation, 3 runs (spin-polarised): from 35 s (20 atoms, 168 k-points, 6 steps) to 2.9 min (20 atoms, 168 k-points, 10 steps) on 16 vCPUs, summing to 4.2 min.", "r²SCAN single point, 10 runs (spin-polarised, light settings): from 48 s to 6.0 min (both of those: 10 atoms, 280 k-points) on 4 vCPUs, summing to 23 min.", "r²SCAN single point, 9 runs (spin-polarised, light settings): from 13 s to 2.3 min (both of those: 10 atoms, 280 k-points) on 16 vCPUs, summing to 11 min.", "r²SCAN single point, 2 runs (20 atoms, 140 k-points, spin-polarised, light settings): 13 to 15 s each on one H100 GPU.", "r²SCAN single point, with its SCF unconverged, 2 runs (10 atoms, 280 k-points, spin-polarised, light settings): 2.5 to 4.4 min each on 4 vCPUs.", "r²SCAN single point with band energies (10 atoms, 768 k-points, bands at 264 k-points, spin-polarised): 3.0 min on 4 vCPUs (Intel Xeon Platinum 8488C).", "r²SCAN single point with band energies (10 atoms, 768 k-points, bands at 264 k-points, spin-polarised): 4 s on one H100 GPU.", "Together these used 9.5 vCPU-hours and 47 s of an H100."]}}